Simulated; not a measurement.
{"formula": "CsPbPuCl6", "space_group": "P1", "property": "effective masses", "method": {"name": "r²SCAN+rVV10 without spin–orbit coupling or phonons, as the bare bands' conductivity masses, averaged over each edge's carriers at 300 K", "program": "The DFT code and BoltzTraP2 26.3.1"}, "notes": ["A carrier's mass is the harmonic mean over directions.", "The distance to the next band is the least at one k-point, among the states within 0.1 eV of the edge.", "A density-of-states mass is that of one band with both spins which would hold as many carriers.", "The moments are held in their order, which a real crystal may have lost at 300 K. Another order, even of nearly the same energy, can halve or double a heavy mass.", "Values are capped at 50 mₑ. A heavier mass is only rough, and the interpolation's noise can make it far too light.", "In reality an actinide's 5f bands are much changed by spin–orbit coupling and by correlation, which are left out, so the figures for any edge that is made of them are only a rough guide.", "Coordinates of k are in the reciprocal axes of the conventional cell.", "The remaining notes are on the crystal's structure and ground state.", "The crystal's structure is within 0.1 Å of space group P3.", "A partly filled 5f shell has several states in r²SCAN, and a calculation can end in one that is up to 0.1 eV per atom above the lowest, with another gap and another ranking of the magnetic orders. An order of the 5f electrons can distort a crystal far more here than it really does: in our tests it strained a cubic one by 3.5%.", "r²SCAN puts the filled 5f levels of plutonium too high and the empty ones too low, so the real gap may be much wider than r²SCAN's, as it was by 1.5 to 2 eV in our tests of three dioxides.", "With spin–orbit coupling a gap in r²SCAN+rVV10 is usually too narrow, so it needn't be nearer the real one than the gap without.", "r²SCAN+rVV10 can choose the wrong magnetic order, or give one to a crystal that really has none."], "caution": "Some of these results are doubtful; see the notes after them.", "structure": {"cell": {"a": 5.816, "b": 7.412, "c": 7.438, "alpha": 119.87, "beta": 90.15, "gamma": 90.09}, "sites": [["Cs", "1a", 0, 0, 0], ["Pb", "1a", 0.6314, 0.6666, 0.3317], ["Pu", "1a", 0.6935, 0.3342, 0.6668], ["Cl", "1a", 0.4774, 0.2673, 0.9498], ["Cl", "1a", 0.4789, 0.6849, 0.7338], ["Cl", "1a", 0.4801, 0.0443, 0.313], ["Cl", "1a", 0.9604, 0.9869, 0.5433], ["Cl", "1a", 0.9609, 0.4554, 0.4431], ["Cl", "1a", 0.9624, 0.5564, 0.0169]], "relaxed_in": "r²SCAN+rVV10", "starting_structure": "a calculated one from the Alexandria database"}, "values": {"electron_mass_mₑ": "over 50", "electron_masses_by_direction_mₑ": {"at 19° from [1−11]": "over 50", "at 24° from the normal to the ab plane": "over 50", "at 22° from [111]": "over 50"}, "electron_density_of_states_mass_mₑ": 18, "effective_density_of_conduction_states_at_300_K_per_cm3": 1.9e+21, "conduction_bottom_at": "zone-boundary point k = (0, 0.5, 0)", "distance_to_the_next_conduction_band_of_its_spin_eV": 0.05, "distance_to_the_conduction_bottom_of_the_other_spin_eV": 1.42, "hole_mass_mₑ": "over 50", "hole_masses_by_direction_mₑ": {"along a": "over 50", "along [01−1]": "over 50", "along [011]": "over 50"}, "hole_density_of_states_mass_mₑ": 23, "effective_density_of_valence_states_at_300_K_per_cm3": 2.8e+21, "valence_top_at": "zone-boundary point k = (0, 0, 0.5)", "distance_to_the_next_valence_band_of_its_spin_eV": 0.17, "distance_to_the_valence_top_of_the_other_spin_eV": 2.16}, "ground_state": {"method": "r²SCAN+rVV10", "program": "dft", "energy_above_hull_meV_per_atom": 43, "magnetic_order": "ferromagnetic", "kind_of_order_is_decided_in_this_method": false}, "notes_on_the_results": {"notes": ["Electrons, whose edge lies at the zone-boundary point k = (0, 0.5, 0): 53 mₑ at 19° from [1−11], 170 at 24° from the normal to the ab plane and 240 at 22° from [111], with a harmonic mean of 100. Their density-of-states mass, that of one band with both spins which would hold as many carriers as all their valleys do, is 17.9 mₑ. At the edge's own wavevector, the next band of its spin lies 0.12 eV higher. Among the states within 0.1 eV of the edge, that vertical distance falls to about 0.05 eV. The other spin's edge lies about 1.42 eV higher.", "The valence band comes within 0.02 eV of its top at the zone-boundary point k = (0, 0.5, 0) too.", "Holes, whose edge lies at the zone-boundary point k = (0, 0, 0.5): 430 mₑ along a, 3400 along [01−1] and 6200 along [011], with a harmonic mean of 1100. Their band comes within 0.02 eV of that edge at the zone-boundary point k = (0, 0.5, 0), where the gap counts as direct. Their density-of-states mass, that of one band with both spins which would hold as many carriers as all their valleys do, is 23.4 mₑ. At the edge's own wavevector, the next band of its spin lies 0.21 eV lower. Among the states within 0.1 eV of the edge, that vertical distance falls to about 0.17 eV. The other spin's edge lies about 2.16 eV lower.", "HSE06 puts the valence top at Γ, so the holes' masses may differ from these.", "The gap of these bands, 1.10 eV, is well under HSE06's, 3.61, so their edges may be other states than the real ones, or have other shapes.", "The remaining notes are on the crystal's structure and ground state.", "The crystal's relaxation began in space group C2 with 9 atoms in the primitive cell, and didn't keep that symmetry.", "The ground state's moments on plutonium are the spins alone, without the orbital moments that spin–orbit coupling brings. The real moments on plutonium, and their order, may be quite different, or they may vanish.", "The magnetic order is undecided, since the lowest states are too close to rank with confidence."], "on_the_method": {"known_error": "We have no test on magnets or on bands as narrow as its electrons' and holes', whose masses depend strongly on the functional, and whose real carriers often hop as small polarons."}}, "run_times": {"this_property": ["r²SCAN+rVV10 single point with band energies, 5 runs (9 atoms, 150 k-points, spin-polarised): from 76 s (bands at 1 k-point) to 4.3 min (bands at 320 k-points) on 16 vCPUs, summing to 15 min.", "BoltzTraP2, band interpolation and Boltzmann transport (9 atoms, 5 bands, 110 irreducible k-points): 7 s on 4 vCPUs (AMD EPYC).", "Together these used 4.0 vCPU-hours."]}}